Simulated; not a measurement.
{"formula": "Tb3CuSiSe7", "space_group": "P6_3", "property": "refractive index and optical absorption", "method": {"name": "r²SCAN by independent particles, moved to HSE06's gap, without excitons, local fields, phonons or spin–orbit coupling", "program": "our DFT code", "known_error": "We have no test with 4f electrons held in the core, and in our tests on 54 other crystals with direct gaps over 1.2 eV, it missed the refractive index measured below the gap by 3% on average."}, "notes": ["The 4f electrons of Tb are held in the core, so every transition from or to them is missing, and the real crystal can absorb light below these onsets.", "The onsets share the error of HSE06's gap. In our tests on 80 compounds of Cu or Ag, HSE06 missed the measured gap by 0.35 eV on average, and was usually too narrow.", "Coordinates of k are in the reciprocal axes of the conventional cell.", "The remaining notes are on the crystal's structure and ground state.", "Tb is calculated as trivalent, with its 4f electrons held in the core, so their moment and levels are left out. Its PAW file is pslibrary's, regenerated with an added f projector that was set by agreement with VASP.", "r²SCAN puts Cu's and Ag's filled d levels too high, so such a compound's gap is typically 0.6 to 1.1 eV too narrow, and can close."], "values": {"refractive_index_at_long_wavelengths": 2.77, "electronic_permittivity": 7.65, "refractive_index_at_589_nm": 2.99, "refractive_index_at_589_nm_by_polarisation": {"across c": 3.03, "along c": 2.92}, "birefringence_at_long_wavelengths": 0.075, "birefringence_at_589_nm": 0.115, "abbe_number": null, "onset_of_direct_absorption_at_1_per_μm_eV": 2.86, "onset_above_band_gap_eV": 0.5, "onset_of_direct_absorption_at_10_per_μm_eV": 3.31, "direct_absorption_at_589_nm_per_μm": 0, "efficiency_of_an_ideal_solar_cell_0.5_μm_thick_by_direct_absorption_percent": 6.0}, "structure": {"cell": {"a": 10.329, "c": 6.017}, "sites": [["Tb", "6c", 0.1328, 0.3562, 0], ["Cu", "2a", 0, 0, 0.452], ["Si", "2b", "1/3", "2/3", 0.5903], ["Se", "2b", "1/3", "2/3", 0.2162], ["Se", "6c", 0.0985, 0.2595, 0.468], ["Se", "6c", 0.1017, 0.5794, 0.7425]], "relaxed_in": "r²SCAN", "starting_structure": "a calculated one from the Materials Project"}, "ground_state": {"method": "r²SCAN", "program": "our DFT code", "energy_above_hull_meV_per_atom": 0, "magnetic_order_without_4f_moments": "none"}, "notes_on_the_results": {"notes": ["Every transition is moved up by 0.54 eV, which makes the least direct gap 2.61 eV, as in HSE06. The band gap in HSE06 is 2.35 eV, and without phonons nothing is absorbed between the two.", "The transition across r²SCAN's least direct gap, at a point near k = (0.33, 0.25, 0), is weak: its Kane energy 2|p|²/m is 0.02 eV, as a mean over polarisations (0.02 across c and 0.00 along c). The first transition at that point whose mean Kane energy is 1 eV or more lies 1.10 eV higher.", "Some polarisation reaches 1 per μm at 2.84 eV, and at 3.03 eV all of them do, a spread of 0.19 eV. By axis, it is first reached at 2.84 eV across c and 3.03 eV along c.", "Up to 10 eV, the mean ε₂, smoothed by 0.1 eV, has a peak of 11 at 5.9 eV.", "The mean index rises by 0.2225 from 656 to 486 nm, for an Abbe number of 9.0, which doesn't count, since the crystal absorbs at or near those wavelengths.", "Sunlight (AM1.5G) offers 8.2 mA/cm² above the band gap of 2.35 eV, of which a film 500 nm thick on a mirror, with no reflection at its front, absorbs 3.2 by direct transitions. With only the radiative loss of a perfect absorber with that gap, a film's efficiency would be 6.0%."]}, "run_times": {"this_property": ["Our DFT code, HSE06 single point with band energies (24 atoms, 36 k-points, bands at 4 k-points): 5.4 min on 32 vCPUs (AMD EPYC).", "Our DFT code, r²SCAN single point with independent-particle optics (24 atoms, 45 k-points, 301 bands, k·p interpolation between the k-points): 3.9 min on 4 vCPUs (Intel Xeon).", "Our DFT code, r²SCAN single point with independent-particle optics (24 atoms, 45 k-points, 1 k-point for the optics, 71 empty bands): 2.0 min on 4 vCPUs (Intel Xeon).", "Together these used 3.3 vCPU-hours."]}}